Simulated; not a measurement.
{"formula": "Mg4Ag15Sn", "space_group": "P4/mmm", "property": "Bader charges", "method": {"name": "r²SCAN, with Bader's analysis of the density", "program": "our DFT code", "known_error": "In our tests on over 100 crystals, our DFT code's and VASP's mean charges of an element differed by 0.01 e in the median, and by about 0.3 e at most, in perchlorates, where our DFT code's match a calculation with all the electrons."}, "notes": ["Sites are numbered by element in the order of the structure's list, and are given only where an element's atoms differ by 0.05 e or more.", "A Bader charge is not an oxidation state: in a salt it's usually smaller, and in an alloy it also counts how the atoms share the space.", "Our own script averages the atoms' charges, and gives any maximum of the density on a bond between two like atoms of a non-metal or metalloid to those atoms.", "Electrons between the atoms, as in an electride, count as an atom's unless the density has a maximum there.", "The values leave out spin–orbit coupling.", "The remaining notes are on the crystal's structure and ground state.", "r²SCAN puts grey tin, the reference for Sn, about 0.1 eV per atom too far below white tin, the metal (against the real difference in Mehl et al., arXiv:2010.07168). So a metal's formation energy can be about 0.1 eV too high for each Sn atom, as our fit to measured intermetallics also finds, with a wide scatter. That changes its energy above the hull only where elemental Sn is a competing phase."], "structure": {"cell": {"a": 4.16, "c": 20.49}, "sites": [["Mg", "2g", 0, 0, 0.2037], ["Mg", "2g", 0, 0, 0.4013], ["Ag", "1c", 0.5, 0.5, 0], ["Ag", "2e", 0, 0.5, 0.5], ["Ag", "2h", 0.5, 0.5, 0.2033], ["Ag", "2h", 0.5, 0.5, 0.4012], ["Ag", "4i", 0, 0.5, 0.1045], ["Ag", "4i", 0, 0.5, 0.3025], ["Sn", "1a", 0, 0, 0]], "relaxed_in": "r²SCAN", "starting_structure": "a calculated one from the Alexandria database"}, "values": {"mean_charges_e": {"Mg": 1.57, "Ag": -0.43, "Sn": 0.24}, "charges_of_unlike_sites_e": {"Ag1": -0.11, "Ag2": -0.54, "Ag3": -0.49, "Ag4": -0.49, "Ag5": -0.31, "Ag6": -0.54}, "mean_basin_volumes_Å3": {"Mg": 6.2, "Ag": 20.6, "Sn": 20.4}}, "ground_state": {"method": "r²SCAN", "program": "our DFT code", "energy_above_hull_meV_per_atom": 13, "magnetic_order": "none"}, "run_times": {"this_property": ["Our DFT code, r²SCAN single point with Bader charges (20 atoms, 676 k-points): 52 s on 16 vCPUs (Intel Xeon)."]}}